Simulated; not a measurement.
{"formula": "Ca2ScHfP4", "space_group": "P2/m", "property": "orbital make-up of the electronic states", "method": {"name": "r²SCAN, with Löwdin's projections of the states", "program": "our DFT code", "known_error": "In our tests on 61 crystals, our DFT code and VASP agreed within 0.05 eV on a centre and 1 point on a share nine times in ten, but another choice of orbitals often changes a share by 10 to 60% of itself, and typically moves a centre by 0.1 eV, or by 0.3 for an early metal's d and 0.7 for a metal's p."}, "notes": ["Our DFT code projects the states on free atoms' orbitals, made orthogonal by Löwdin's method, and our own script averages over energy, so counts and shares are approximate.", "A shell's centre is the mean energy of the middle 80% of its filled states, over all its element's atoms, and its marks are the means around their 10% and 90% points. Its count includes its share of the bonds, so a formally empty shell has one too.", "Energies are from the Fermi level, and states are counted down to −17 eV. A shell may have gaps between its marks, so its centre is a mean and needn't be a level. Weight in a distant band can pull a mark far out, and the centre too.", "Densities of states are of both spins, and are converged to about 5%, except beside narrow peaks and in dips. Those at the Fermi level are averaged over about 0.1 eV, so beside a steep edge they take in its tail.", "The rest of the states lies in shells that aren't named, such as most elements' outer s, or in no orbital, as between the atoms. Most metals' empty p shells aren't projected on, so their neighbours' counts and shares take in part of that weight.", "The empty d shell of Ca is projected on for the shares, and not for the counts.", "The d shells of Ca and Sc are wide enough to take in part of the neighbours' states, so their weight in the filled states and at the Fermi level can be too high.", "These states are calculated without spin–orbit coupling, which would split Hf 5d."], "structure": {"cell": {"a": 6.685, "b": 3.854, "c": 6.953, "beta": 108.61}, "sites": [["Ca", "1a", 0, 0, 0], ["Ca", "1e", 0.5, 0.5, 0], ["Sc", "1f", 0, 0.5, 0.5], ["Hf", "1g", 0.5, 0, 0.5], ["P", "2m", 0.2445, 0, 0.7212], ["P", "2n", 0.2633, 0.5, 0.2791]], "relaxed_in": "r²SCAN", "starting_structure": "a calculated one from the Alexandria database"}, "values": {"filled_shells": {"Sc 3d": {"electrons_per_atom": 1.7, "centre_eV": null, "lower_mark_eV": null, "upper_mark_eV": -0.7}, "Hf 5d": {"electrons_per_atom": 2.8, "centre_eV": null, "lower_mark_eV": null, "upper_mark_eV": -1.1}, "P 3p": {"electrons_per_atom": 4.3, "centre_eV": -1.76, "lower_mark_eV": -3.3, "upper_mark_eV": -0.5}}, "states_at_the_fermi_level_per_eV_per_atom": 0.29, "mean_states_per_eV_per_atom_in_ranges_from_the_fermi_level": {"−1.5 to 0 eV": 0.81, "−0.3 to 0 eV": 0.4, "0 to 0.3 eV": 0.23, "0 to 1.5 eV": 0.13}, "shares_at_the_fermi_level_percent": {"P 3p": 74, "Ca 3d": 11, "Sc 3d": 6, "Hf 5d": 5, "the rest": 3}, "states_at_the_fermi_level_per_eV_per_atom_of_its_element": {"Ca 3d": 0.13, "Sc 3d": 0.14, "Hf 5d": 0.13, "P 3p": 0.43}}, "ground_state": {"method": "r²SCAN", "program": "our DFT code", "energy_above_hull_meV_per_atom": 67, "magnetic_order": "none"}, "notes_on_the_results": {"notes": ["Part of Sc 3d lies far down, among the s bands, which pull its lower mark down to −7.0 eV, and can pull its centre too, which comes out at −1.88 eV, so neither is given as a value.", "Part of Hf 5d lies far down, among the s bands, which pull its lower mark down to −8.7 eV, and can pull its centre too, which comes out at −2.81 eV, so neither is given as a value.", "Within 1.5 eV of the Fermi level the density of states, per eV and atom and averaged over about 0.1 eV, is highest (1.13) at −1.10 eV. It stays above half of that from −2.18 to −0.33 eV, which reaches beyond those 1.5 eV. Within 1.5 eV of the Fermi level it is lowest (0.048) at +0.85 eV."]}, "run_times": {"this_property": ["Our DFT code, r²SCAN single point with density of states, 2 runs (8 atoms, 324 k-points, 1,870-point k-mesh for the density of states): 30 to 34 s each on 16 vCPUs (AMD EPYC).", "Of these, the runs added for the analysis of the shells (methods run: r²SCAN) used 9.1 vCPU-minutes.", "Of these, the runs added for the analysis of the Fermi level (methods run: r²SCAN) used 8.0 vCPU-minutes.", "A calculation may also rest on runs that weren't added for it."]}}